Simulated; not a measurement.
{"formula": "BeAl2SiN4", "space_group": "I-42m", "property": "point defect", "of": {"defect": "Be vacancy"}, "method": {"name": "DD-RSH-CAM supercell at one k-point, with the atoms held where r²SCAN left them after a search in PBEsol, and corrected for its size", "program": "VASP 6.6.1, with our DFT code for the band gap and the permittivities, and pydefect 0.10.1 for the correction", "known_error": "This sort of defect wasn't checked systematically, but donors' levels deeper than 0.1 eV were 0.4 eV from measured ones on average, and anion vacancies' 0.2 eV."}, "notes": ["Charges from +4 to −2 were calculated, in a supercell of 96 atoms whose images lie 9.9 Å apart. There, at one mean-value k-point, away from Γ, VASP relaxed 34 defect structures with PBEsol, and then, with r²SCAN, the best at each charge that the defect held. A relaxation stops, often at its first step in the second functional, once it is predicted to gain under 4 meV more in the first or 8 meV in the second, and that gain is counted. One that runs out of steps may have up to 50 meV left. The size correction (after Kumagai and Oba) uses a static permittivity of 8.1 to 8.8 by axis.", "At a charge of 0 or above, the vacancy's holes can bond the anions around it in many ways. So further starting structures brought those anions together, or moved one towards the empty site. The most promising new structures, if any, were also relaxed in r²SCAN, and count where it finds them clearly lower. A still lower one isn't ruled out.", "The remaining notes are on the crystal's structure and ground state.", "The gap in r²SCAN is typically 20 to 30% too narrow, by our tests."], "caution": "Some of these results are doubtful; see the notes after them.", "structure": {"cell": {"a": 4.22, "c": 8.446}, "sites": [["Be", "2a", 0, 0, 0], ["Al", "4d", 0, 0.5, 0.25], ["Si", "2b", 0, 0, 0.5], ["N", "8i", 0.2435, 0.2435, 0.3831]], "relaxed_in": "r²SCAN", "starting_structure": "a calculated one from the Alexandria database"}, "values": {"host_band_gap_eV": 5.66, "stable_charges": null, "transition_levels": [{"charges": "+4/-1", "above_valence_band_eV": null, "below_conduction_band_eV": null}, {"charges": "-1/-2", "above_valence_band_eV": 2.9, "below_conduction_band_eV": 2.77}]}, "ground_state": {"method": "r²SCAN", "program": "our DFT code", "energy_above_hull_meV_per_atom": 50, "magnetic_order": "none"}, "notes_on_the_results": {"notes": ["VASP then ran DD-RSH-CAM on five of the defect's structures and on the perfect cell, with the atoms held. Those are the states that were stable in r²SCAN or might become so, and the hybrid hasn't tested any other charge. The valence-band top is the perfect cell's highest level, moved by r²SCAN's step from its k-point to the true top, and the gap of 5.7 eV is DD-RSH-CAM's by our DFT code. DD-RSH-CAM's share of exact exchange falls from 100% at short range to 23% at long range, which is the inverse of the crystal's electronic permittivity, and is half way between at 0.3 Å.", "As the Fermi level rises through the gap, the defect's charge seems to go from +4 to −1, then −2. (+4/−1) isn't settled: at a charge of +3, no state was found that holds its electron, but with a calculated band mass of 0.38 free-electron masses that would be bound too tightly for a hydrogen-like model. Whatever that state's energy, the charges +4 and +2 cross 1.49 eV above the valence-band top and 4.17 eV below the conduction-band bottom. The charge of +4 may not be stable at all, since the state at a charge of 0 may lie lower. The charge of −1 may not be stable at all, since the state at a charge of +1 may lie lower. (−1/−2) lies 2.90 eV above the valence-band top and 2.77 eV below the conduction-band bottom.", "Counting from the valence-band top, the study from r²SCAN's energies, in HSE06's gap of 4.7 eV, has (+4/−1) unsettled at 0.62 eV; (−1/−2) at 2.56 eV. That puts (−1/−2) 2.13 eV below HSE06's conduction-band bottom. That study's energy at a charge of −1 isn't plain r²SCAN's, whose self-interaction tends to spread a carrier. The trapped hole's energy is taken from its orbital, as calculated in the same structure without that carrier. Not all of that study's levels are settled.", "At a charge of −2, its 4 nearest N (at first 1.82 Å away) move about 0.25 Å outwards. At a charge of −1, with one unpaired electron and 74% of the atoms' spin on one N, its 4 nearest N (at first 1.82 Å away) move about 0.25 Å outwards. At a charge of +4, one N atom nearby moves 2.0 Å, into the empty site, and then has 3 N at 1.54 to 1.60 Å.", "With self-interaction taken out, the study in r²SCAN traps a hole 2.56 eV from the valence-band top, at a charge of −1. Methods can differ by half an eV or more on such a carrier, even on one structure.", "These further numbers aren't settled. By DD-RSH-CAM's own states, at +4, +2, −1 and −2, (+4/−1) lies 1.21 eV above the valence-band top.", "At a charge of +4 it has in effect become N on Be's site beside a vacancy of N. No barrier to that change was calculated, so a plain vacancy may persist, with other levels. Only the nearest neighbours are listed, so longer bonds may be left out.", "The study in r²SCAN has these doubts, which the hybrid hasn't tested. With the Fermi level at the valence-band top, Al on Be's site and a distant vacancy of Al together cost 3.5 eV less, so there this vacancy may turn into such a pair."]}, "run_times": {"this_property": ["Our DFT code, r²SCAN DFPT permittivity and Born charges with their ground state (8 atoms, 128 k-points, further k-points of its own for the field's response): 7 s on 4 vCPUs (AMD EPYC 9R45).", "Our DFT code, RPA@r²SCAN dielectric matrix at one q-point with its ground state (8 atoms, 9 k-points, 675 empty bands, 150 eV screening cutoff): 12 s on 4 vCPUs (Intel Xeon).", "Our DFT code, DD-RSH-CAM single point (8 atoms, 75 k-points): 4 s on 16 vCPUs (Intel Xeon 6975P-C).", "Our DFT code, DD-RSH-CAM's screened stand-in single point with band energies (8 atoms, 75 k-points, bands at 1 k-point): 5 s on 16 vCPUs (AMD EPYC).", "Our DFT code, r²SCAN single point (8 atoms, 128 k-points): 5 s on 4 vCPUs (Intel Xeon 6975P-C).", "Our DFT code, HSE06 single point with band energies (8 atoms, 75 k-points, bands at 1 k-point): 6 s on 16 vCPUs (Intel Xeon Platinum 8488C).", "Our DFT code, r²SCAN single point with band energies (8 atoms, 245 k-points, bands at 4 k-points): 7 s on 4 vCPUs (Intel Xeon Platinum 8259CL).", "Our DFT code, r²SCAN DFPT Γ-point phonons, permittivity and Born charges with their ground state (8 atoms, 128 k-points, further k-points of its own for the field's response): 20 s on 4 vCPUs (Intel Xeon Platinum 8124M).", "pydefect, finite-size charge corrections, 45 runs: 2 to 4 s each on 4 vCPUs, summing to 1.8 min.", "Its runs, timed or not, include those on the perfect crystal, and the semilocal search for the defect's structures."]}}